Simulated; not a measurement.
{"formula": "Mg3Cd", "space_group": "P6_3/mmc", "property": "relaxed structure and ground state", "method": {"name": "RPBE", "program": "dft", "in_general": "The crystal is relaxed with density functional theory in a plane-wave PAW code, using RPBE, a GGA functional, with spin. DFT starts from a learned potential's guess (PET-MAD or PET-OMat) where that lies near the starting structure, and from the starting structure too where the guess goes far. A few collinear magnetic orders are tried wherever a moment survives, and the relaxation keeps the starting symmetry unless such an order lowers it. All this is at 0 K, for perfectly ordered crystals, without zero-point energy, spin–orbit coupling, a Hubbard U or long-range dispersion forces."}, "structure": {"cell": {"a": 6.421, "c": 5.108}, "sites": [["Mg", "6h", 0.8321, 0.6642, 0.25], ["Cd", "2c", "1/3", "2/3", 0.25]], "relaxed_in": "RPBE", "starting_structure": "a calculated one from the Materials Project", "before_relaxation": {"space_group": "P6_3/mmc", "cell": {"a": 6.3, "c": 4.947}, "sites": [["Mg", "6h", 0.8325, 0.665, 0.25], ["Cd", "2c", "1/3", "2/3", 0.25]]}}, "values": {"volume_Å3_per_atom": 22.8, "density_g_per_cm3": 3.37, "formation_energy_eV_per_atom": -0.066, "band_gap_eV": 0.0, "magnetic_order": "none"}, "notes_on_the_results": {"notes": ["Relaxed Mg₃Cd: space group P6_3/mmc, 8 atoms in the primitive cell, 22.80 Å³ per atom, 3.37 g/cm³", "Neighbours: Mg has 4 Cd (2 at 3.15 and 2 at 3.21 Å) and 8 Mg (4 at 3.16, 2 at 3.19 and 2 at 3.23 Å) [anticuboctahedron]. Cd has 12 Mg (6 at 3.15 and 6 at 3.21 Å) [anticuboctahedron].", "Formation energy: −0.066 eV per atom, from hcp Mg (space group P6_3/mmc) and hcp Cd (space group P6_3/mmc).", "Magnetism: no moments survive from a start with parallel spins.", "Band gap (RPBE): none, so it is a metal. The density of states at the Fermi level, averaged over about 0.1 eV, is 0.34 per eV per atom."]}, "run_times": {"this_calculation": ["RPBE single point, 4 runs (8 atoms): from 4 s (252 k-points, light settings) to 8 s (640 k-points) on 4 vCPUs (AMD EPYC), summing to 24 s.", "RPBE relaxation (8 atoms, 288 k-points, 5 steps): 13 s on 4 vCPUs (AMD EPYC).", "RPBE single point with band energies (8 atoms, 288 k-points, bands at 116 k-points): 11 s on 4 vCPUs (AMD EPYC).", "Together these used 3.2 vCPU-minutes."]}}